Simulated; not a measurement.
{"formula": "Sc4AsTe3", "space_group": "Cmmm", "property": "surface energy and work function", "of": {"face": "(2 0 1)", "termination": "Sc, with Sc2AsTe3 at 0.18 Å beneath it as cut"}, "method": {"name": "r²SCAN on a slab", "program": "dft", "known_error": "In our r²SCAN tests, work functions were 0.2 eV too low on average and up to 0.7 (37 faces of 16 crystals), and five elements' mean surface energies within 21% of measurement; compounds' are untested."}, "notes": ["The surface stress is rough: in our test on one face of a metal, it went from 0.8 to 1.9 N/m with the mesh and the thickness.", "The cut breaks 8.9 Sc–Te (2.90 to 3.09 Å), 3.0 Sc–As (2.71 Å) and 1.5 Sc–Sc (3.61 Å) bonds per nm², for the two new faces together.", "The slab is bare and stoichiometric. A learned potential (PET-OMat) chose its cut and starting positions, from which r²SCAN relaxed it. A reconstruction may have been missed, and no other thickness was tried.", "The values leave out spin–orbit coupling."], "structure": {"cell": {"a": 8.269, "b": 11.612, "c": 4.052}, "sites": [["Sc", "4g", 0.2818, 0, 0], ["Sc", "4j", 0, 0.2705, 0.5], ["As", "2c", 0.5, 0, 0.5], ["Te", "2d", 0, 0, 0.5], ["Te", "4e", 0.25, 0.25, 0]], "relaxed_in": "r²SCAN", "starting_structure": "a calculated one from the Alexandria database", "slab": {"atoms": 32, "thickness_A": 11.6, "surface_cell": {"a": 8.2, "b": 8.2, "gamma": 90.2}}}, "values": {"surface_energy_J_per_m2": 0.43, "work_function_eV": 3.39, "tensile_surface_stress_averaged_over_directions_N_per_m": 2.0, "outer_atoms_move_out_from_slab_middle_A": {"Sc": -0.41}}, "ground_state": {"method": "r²SCAN", "program": "dft", "energy_above_hull_meV_per_atom": 49, "magnetic_order": "none"}, "run_times": {"this_property": ["The learned potential PET-OMat, first guess at the structure, which DFT may not use (8 atoms): 9 s on 4 vCPUs (Intel Xeon).", "The learned potential PET-OMat, screening and relaxations of candidate slabs, 3 runs (at most 112 atoms): from 39 s (1 face) to 3.4 min (13 faces) on 16 vCPUs (AMD EPYC), summing to 5.0 min.", "r²SCAN relaxation in a fixed cell, 3 runs (cell with vacuum): from 31 s (24 atoms, 45 k-points, 4 steps) to 67 s (32 atoms, 30 k-points, 5 steps) on 16 vCPUs, summing to 2.2 min.", "r²SCAN single point, 6 runs: from 19 s (8 atoms, 1,127 k-points) to 73 s (32 atoms, 56 k-points, cell with vacuum) on 16 vCPUs, summing to 4.0 min.", "Together these used 3.0 vCPU-hours.", "These runs were for 3 cuts of its faces together."]}}